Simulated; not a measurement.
{"formula": "ScPd2Cu", "space_group": "P4/mmm", "property": "electric field gradients and quadrupole couplings", "method": {"name": "r²SCAN", "program": "our DFT code", "known_error": "In our tests on 74 crystals, 83 quadrupole couplings of various elements lay typically 10% from the measured ones, and within 25% four times in five, though small ones can be far off."}, "notes": ["The gradients are for atoms at rest. Vzz is the tensor's principal value of largest size. A coupling is the size of eQVzz/h, for the isotope's tabulated quadrupole moment Q (Stone, IAEA, INDC(NDS)-0833, 2021).", "The gradient at Pd is what is left of large parts that cancel. In our repeats of gradients over 0.3 × 10²¹ V/m² that passed our other checks, our DFT code's and VASP's sizes differed by over a quarter at 3 of 36 sites of Pd and 12 of 55 of Pt."], "caution": "Some of these results are doubtful; see the notes after them.", "structure": {"cell": {"a": 4.02, "c": 3.7}, "sites": [["Sc", "1a", 0, 0, 0], ["Pd", "2e", 0, 0.5, 0.5], ["Cu", "1c", 0.5, 0.5, 0]], "relaxed_in": "r²SCAN", "starting_structure": "a calculated one from the Alexandria database"}, "values": {"sites": {"Sc": {"Vzz_1e21_V_per_m2": -0.03}, "Pd": {"Vzz_1e21_V_per_m2": -9.67, "asymmetry": 0.2, "isotope": "105Pd", "quadrupole_coupling_size_MHz": 154, "highest_NQR_line_MHz": 45.9}, "Cu": {"Vzz_1e21_V_per_m2": -2.71, "asymmetry": 0.0, "Vzz_axis": "along c", "isotope": "63Cu", "quadrupole_coupling_size_MHz": 14.4, "highest_NQR_line_MHz": 7.22}}}, "ground_state": {"method": "r²SCAN", "program": "our DFT code", "energy_above_hull_meV_per_atom": 4, "magnetic_order": "none"}, "notes_on_the_results": {"notes": ["By Löwdin's projections, Cu's d orbitals hold 9.73 electrons, and dxy + dx²−y² − (dxz + dyz)/2 − dz² is −0.02, with z along the axis of Vzz. These counts move charge from anions to cations, so they compare only between sites with like neighbours, and to about 0.03 electron. A positive imbalance makes Vzz more positive, but uneven p orbitals, which aren't counted, often outweigh it.", "At Sc and Pd, a coarser mesh of k-points may change the gradient by up to a quarter, or by 0.04 × 10²¹ V/m² where it is small.", "At Sc the asymmetry comes out as 0.00, and 45Sc's coupling and highest NQR line as 0.17 and 0.036 MHz. Only Vzz is given as a value, and it shows only that the gradient is near zero, since in a metal so small a one may be mostly the k-mesh's noise."]}, "run_times": {"this_property": ["Our DFT code, r²SCAN single point with electric field gradients (4 atoms, 16,464 k-points): 19 s on 16 vCPUs (AMD EPYC).", "Our DFT code, r²SCAN single point with electric field gradients (4 atoms, 6,400 k-points): 27 s on 4 vCPUs (AMD EPYC).", "Our DFT code, r²SCAN single point (4 atoms, 3,528 k-points): 23 s on 4 vCPUs (AMD EPYC).", "Together these used 8.4 vCPU-minutes."]}}